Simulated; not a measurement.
{"title": "Si₂H₆(g) → Si₂H₅* + H*, at the two atoms of one dimer (bare Ge and bare Ge) on Si₀.₇₅Ge₀.₂₅(001)-2×1, strained to the lattice of Si (−1.0%)", "sort": "dissociative adsorption", "process": "epitaxy on Si₀.₇₅Ge₀.₂₅ from the vapour, or its doping, pretreatment or contamination", "equation": "Si₂H₆(g) → Si₂H₅* + H*", "surface": "Si₀.₇₅Ge₀.₂₅(001)-2×1, strained to the lattice of Si (−1.0%): rows of dimers, eight to a cell. It is clean. The site is the two atoms of one dimer (Ge and Ge), which are bare. In the equation, * marks a group on the surface.", "molecules": ["disilane"], "series": [{"series": "dissociative adsorption, as the crystal changes (reaction: Si₂H₆(g) → Si₂H₅* + H*; face: (001)-2×1; cover of the other sites: none; strain: that of growth on Si; at the two atoms of one dimer (bare Ge and bare Ge))", "what_changes": "the crystal", "here": "Si₀.₇₅Ge₀.₂₅"}, {"series": "dissociative adsorption, as the site's atoms change (reaction: Si₂H₆(g) → Si₂H₅* + H*; crystal: Si₀.₇₅Ge₀.₂₅; face: (001)-2×1; cover of the other sites: none; site: the two atoms of one dimer; strain: that of growth on Si)", "what_changes": "the site's atoms", "here": "at the two atoms of one dimer (bare Ge and bare Ge)"}, {"series": "dissociative adsorption, as the reaction changes (crystal: Si₀.₇₅Ge₀.₂₅; face: (001)-2×1; cover of the other sites: none; strain: that of growth on Si; at the two atoms of one dimer (bare Ge and bare Ge))", "what_changes": "the reaction", "here": "Si₂H₆(g) → Si₂H₅* + H*"}], "method": {"slab": "The slab has 7 atomic layers, and was built, before its strain, at the weighted mean of the r²SCAN+rVV10 lattice constants of Si and Ge. Its atoms are in one fixed random arrangement, apart from the site's, and other arrangements would give other values. Its lowest two layers are held, as is the underside's ending of H. The top's reconstruction and cover were chosen, and weren't tested against others. For this record DFT relaxed all but the 64 held atoms of the slab's 144 (Ge₂₉Si₈₃H₃₂), in a periodic cell of 15.37 by 15.37 Å at 90° (2.36 nm²) that is 27.5 Å high.", "dft": "Plane-wave PAW DFT in our DFT code, with a cutoff of 510 eV (around which the plane waves fade out), the single k-point (0.25, 0.25), Gaussian smearing of 0.02 eV and a dipole correction. Each gas is one molecule in a box, at the same cutoff. Structures were converged on r²SCAN+rVV10's own forces, to 0.03 eV/Å unless a doubt says otherwise, by our optimiser, in which a learned potential only chooses the next point. Each energy is then a single point with a search for lower electronic states, magnetic ones included. The values in HSE06-D3(BJ), rev-vdW-DF2 and RPBE are such single points on r²SCAN+rVV10's structures, and not those methods' own minima or saddles. RPBE has no dispersion term, so can put a state that dispersion binds, as it does a large adsorbed molecule, far too high.", "search": "Paths were searched with the potential PET-MAD (PET-MAD-S 1.6, learned from r²SCAN without spin), with D3(BJ) added. From 2 choices of reacting atoms it relaxed 221 poses with the bonds half made, tried to climb from 35 of them to saddles, and drove the bonds from 20 other starts, and found 13 paths, repeats included. Some of those tries were on this slab with its other bare atoms of group IV capped by H, since the potential can let them catch the fragments. A saddle from there was only a first guess on the bare slab. 3 of the lowest paths were then tried in DFT. The record gives one that runs downhill from the gas if there is one, and otherwise the lowest, preferring those without side reactions. Each saddle has a negative curvature in DFT, and was followed down on both sides. A lower path, or another reaction altogether, may exist. Any barrier between the gas and the path's start wasn't searched for in DFT.", "zero_point_terms": "They are harmonic, from the vibrations of 14 atoms at and around the reacting bonds, with all the others held. Each is for r²SCAN+rVV10's own states, and needn't suit a method whose value is between others. ", "warnings": "The optimiser's points go through the program's interface for dynamics, which can warn of a trajectory's energy whenever the search jumps to an unrelated structure. A real change of electronic state at a given structure shows against its single point, and is then listed as a doubt."}, "known_errors": ["This sort of step missed our check against measurements. Against 3 measured activation energies of hydrides' and HCl's sticking on Si(001) and Ge(001), with zero-point terms added and the lowest of our mechanisms for each, r²SCAN+rVV10 was off by 0.33 eV on average (98% of their mean size), and too low in each. On the same structures the error was 0.26 eV (77%) in HSE06-D3(BJ), 0.21 eV (62%) in rev-vdW-DF2, 0.19 eV (57%) in RPBE. An apparent activation energy of sticking is only a rough measure of the saddle's energy from the gas.", "In 94 random steps of this kind, a second search with two to four times the tries found a path more than 0.1 eV lower, or one with no barrier, in 6, where barriers averaged 1.0 eV. Six slower ones hadn't ended, and neither search can find a mechanism that wasn't among its routes.", "On our structures, mostly of non-metals, VASP's single points repeated 133 of r²SCAN+rVV10's barriers to 0.008 eV on average (1% of their mean size), and 159 reaction energies to 0.012 eV (1%). A finer k-mesh moved such values by under 0.01 eV on average (under 1%), and by 0.17 eV at most.", "Energies are electronic ones, extrapolated to no smearing, with no zero-point, thermal or entropy terms and no spin–orbit coupling. They hold for this slab and coverage, and the slab's size wasn't varied for this case."], "reacting_bonds": {"site_and_mechanism": "Si₂H₅ goes to a surface Ge atom and H to the other", "bonds_to_form": ["Si146–Ge12", "H147–Ge11"], "bonds_to_break": ["Si146–H147"]}, "outcome": "One saddle was found on the path.", "values": [{"quantity": "barrier", "definition": "The energy of the saddle less that of the path's start.", "eV": {"r²SCAN+rVV10": 0.5, "HSE06-D3(BJ)": 0.6, "rev-vdW-DF2": 0.61, "RPBE": 0.72}, "agreement": "The slab's 3 methods with dispersion span 0.11 eV, or 22% of r²SCAN+rVV10's value.", "zero_point_term_to_add_eV": {"r²SCAN+rVV10": -0.05}}, {"quantity": "saddle's energy from the gas", "definition": "The energy of the saddle less that of the reactants apart. It's negative where the saddle lies below the gas's level.", "eV": {"r²SCAN+rVV10": -0.09, "HSE06-D3(BJ)": -0.15, "rev-vdW-DF2": 0.12, "RPBE": 0.83}, "agreement": "The slab's 3 methods with dispersion disagree on the sign, and span 0.27 eV. RPBE, without dispersion, has the opposite sign to r²SCAN+rVV10.", "zero_point_term_to_add_eV": {"r²SCAN+rVV10": -0.02}}, {"quantity": "reverse barrier", "definition": "The energy of the saddle less that of the path's end.", "eV": {"r²SCAN+rVV10": 1.81, "HSE06-D3(BJ)": 1.92, "rev-vdW-DF2": 1.66, "RPBE": 1.63}, "agreement": "The slab's 3 methods with dispersion span 0.26 eV, or 14% of r²SCAN+rVV10's value.", "zero_point_term_to_add_eV": {"r²SCAN+rVV10": -0.04}}, {"quantity": "largest rise", "definition": "Each method's own largest rise from one state to a later one, between the reactants and the products, among the states that it calculated. In r²SCAN+rVV10 it's from the path's start to the saddle.", "eV": {"r²SCAN+rVV10": 0.5, "HSE06-D3(BJ)": 0.6, "rev-vdW-DF2": 0.61, "RPBE": 0.83}, "agreement": "The slab's 3 methods with dispersion span 0.11 eV, or 22% of r²SCAN+rVV10's value.", "zero_point_term_to_add_eV": {"r²SCAN+rVV10": -0.05}}, {"quantity": "adsorption energy", "definition": "The energy of the path's start less that of the reactants apart. It's negative where the gas binds, before it reacts. Only places near the reacting sites were searched.", "eV": {"r²SCAN+rVV10": -0.59, "HSE06-D3(BJ)": -0.75, "rev-vdW-DF2": -0.5, "RPBE": 0.11}, "agreement": "The slab's 3 methods with dispersion agree on the sign, and span 0.25 eV, or 42% of r²SCAN+rVV10's value. RPBE, without dispersion, has the opposite sign to r²SCAN+rVV10.", "zero_point_term_to_add_eV": {"r²SCAN+rVV10": 0.03}}, {"quantity": "reaction energy", "definition": "The energy of the path's end less that of the reactants apart. It's negative where the step releases energy. The product is the minimum in which this path ends, and may not be the lowest.", "eV": {"r²SCAN+rVV10": -1.91, "HSE06-D3(BJ)": -2.07, "rev-vdW-DF2": -1.54, "RPBE": -0.8}, "agreement": "The slab's 3 methods with dispersion agree on the sign, and span 0.53 eV, or 28% of r²SCAN+rVV10's value. RPBE, without dispersion, has the same sign as r²SCAN+rVV10.", "zero_point_term_to_add_eV": {"r²SCAN+rVV10": 0.02}}], "rate_constants": {"about": "log₁₀ of rates in s⁻¹ over one saddle at one site, by harmonic transition-state theory. Each takes its method's energies, and r²SCAN+rVV10's quantum vibrations of the atoms that the zero-point terms cover, with those under 50 cm⁻¹ raised to that. The spread is that of the methods with dispersion. It isn't the whole error, since tunnelling, other paths, anharmonic motion and the other atoms' entropy are left out. None is given where a barrier is too low for the theory, or from a molecule that the method binds by under 3kT. They haven't been checked against measurements, and aren't rates of growth or etching.", "tables": [{"of": "From the gas over the saddle. It's for a free site and an ideal gas at 1 Torr, and holds while adsorbed molecules mostly desorb again. None is given where they would mostly fill the site.", "rates": [{"celsius": 400, "log10_per_second": {"r²SCAN+rVV10": 1.6, "HSE06-D3(BJ)": 2.0, "rev-vdW-DF2": 0.0, "RPBE": -5.3}, "spread_in_decades": 2.0}, {"celsius": 600, "log10_per_second": {"r²SCAN+rVV10": 1.6, "HSE06-D3(BJ)": 1.9, "rev-vdW-DF2": 0.3, "RPBE": -3.8}, "spread_in_decades": 1.6}, {"celsius": 800, "log10_per_second": {"r²SCAN+rVV10": 1.6, "HSE06-D3(BJ)": 1.8, "rev-vdW-DF2": 0.6, "RPBE": -2.8}, "spread_in_decades": 1.2}, {"celsius": 1000, "log10_per_second": {"r²SCAN+rVV10": 1.6, "HSE06-D3(BJ)": 1.8, "rev-vdW-DF2": 0.8, "RPBE": -2.0}, "spread_in_decades": 1.0}]}, {"of": "From the path's start over the saddle. The molecule can desorb instead, so this doesn't rank gases by how readily they react.", "rates": [{"celsius": 400, "log10_per_second": {"r²SCAN+rVV10": 8.4, "HSE06-D3(BJ)": 7.6, "rev-vdW-DF2": 7.5, "RPBE": null}, "spread_in_decades": 0.9}, {"celsius": 600, "log10_per_second": {"r²SCAN+rVV10": 9.1, "HSE06-D3(BJ)": 8.6, "rev-vdW-DF2": 8.5, "RPBE": null}, "spread_in_decades": 0.6}, {"celsius": 800, "log10_per_second": {"r²SCAN+rVV10": 9.6, "HSE06-D3(BJ)": 9.2, "rev-vdW-DF2": 9.1, "RPBE": null}, "spread_in_decades": 0.5}, {"celsius": 1000, "log10_per_second": {"r²SCAN+rVV10": 10.0, "HSE06-D3(BJ)": 9.6, "rev-vdW-DF2": 9.5, "RPBE": null}, "spread_in_decades": 0.5}]}, {"of": "Backwards from the path's end over the saddle.", "rates": [{"celsius": 400, "log10_per_second": {"r²SCAN+rVV10": -0.4, "HSE06-D3(BJ)": -1.2, "rev-vdW-DF2": 0.7, "RPBE": 0.9}, "spread_in_decades": 1.9}, {"celsius": 600, "log10_per_second": {"r²SCAN+rVV10": 2.6, "HSE06-D3(BJ)": 2.0, "rev-vdW-DF2": 3.5, "RPBE": 3.7}, "spread_in_decades": 1.5}, {"celsius": 800, "log10_per_second": {"r²SCAN+rVV10": 4.6, "HSE06-D3(BJ)": 4.1, "rev-vdW-DF2": 5.3, "RPBE": 5.4}, "spread_in_decades": 1.2}, {"celsius": 1000, "log10_per_second": {"r²SCAN+rVV10": 5.9, "HSE06-D3(BJ)": 5.5, "rev-vdW-DF2": 6.5, "RPBE": 6.6}, "spread_in_decades": 1.0}]}]}, "notes": ["HSE06-D3(BJ)'s values are less sure, since the program warned of the surface before the step, the path's start, the saddle and the path's end (dispersion reference change)."], "states": {"about": "All of these are r²SCAN+rVV10's, unless a key names another method. An atom's number is its place in the cell, and a bonded neighbour is any atom within about 1.3 times the sum of the covalent radii, which at a saddle can be a mere contact. Energies count from the surface before the step, with any arriving gas far away. An imaginary wavenumber is from DFT's curvature along a direction that the optimiser's model gave, so its size is a lower limit. Stiff vibrations are the harmonic ones above 1300 cm⁻¹, of the atoms around the reacting bonds alone. Bader's charges are left out where their basins were doubtful, and on a slab with covalent bonds between like atoms, where their signs can mislead. Löwdin's are on another scale, and are too positive by the electrons that their orbitals miss, as their mean shows. A slab's gap and edges are those of the whole thin slab at its k-points, surface states and underside included, so they aren't the material's own. Those points omit Γ, so they can overstate even the slab's gap, and serve only to compare states. Where a molecule has no bound empty level, its LUMO is a state of its box. The dipole is the whole cell's, and is positive where its positive end is on top.", "in_order": [{"state": "the surface before the step", "is": "a minimum", "bonded_neighbours_Å": {"Ge11": "Si27 2.37, Ge23 2.41, Ge12 2.50", "Ge12": "Si28 2.46, Si24 2.47, Ge11 2.50"}, "loewdin_charges_e": {"Ge11": 0.2, "Ge12": -0.13, "mean of all atoms": 0.04}, "gap_eV": {"r²SCAN+rVV10": 0.71, "HSE06-D3(BJ)": 1.09}, "band_edges_from_the_vacuum_eV": {"r²SCAN+rVV10": {"highest_filled": -5.32, "lowest_empty": -4.61}, "HSE06-D3(BJ)": {"highest_filled": -5.47, "lowest_empty": -4.38}}, "dipole_e_Å": -0.24}, {"state": "the arriving gas", "is": "a molecule of Si₂H₆", "lengths_Å": {"Si146–H147": 1.48}, "stiff_vibrations_per_cm": [2209, 2214, 2215, 2216, 2224, 2225], "bonded_neighbours_Å": {"Si146": "H149 1.48, H148 1.48, H147 1.48, Si145 2.34", "H147": "Si146 1.48"}, "loewdin_charges_e": {"Si146": 0.4, "H147": -0.07, "mean of all atoms": 0.05}, "homo_lumo_gap_eV": {"r²SCAN+rVV10": 7.19, "HSE06-D3(BJ)": 7.45}}, {"state": "the path's start", "is": "a minimum", "energy_eV": -0.59, "lengths_Å": {"Si146–Ge12": 4.0, "H147–Ge11": 3.13, "Si146–H147": 1.48}, "stiff_vibrations_per_cm": [1761, 2196, 2213, 2223, 2238, 2246], "bonded_neighbours_Å": {"Ge11": "Si27 2.37, Ge23 2.41, Ge12 2.51", "Ge12": "Si28 2.45, Si24 2.46, Ge11 2.51", "Si146": "H147 1.48, H149 1.48, H148 1.48, Si145 2.35", "H147": "Si146 1.48"}, "loewdin_charges_e": {"Ge11": 0.19, "Ge12": -0.19, "Si146": 0.42, "H147": -0.07, "mean of all atoms": 0.04}, "gap_eV": {"r²SCAN+rVV10": 0.74, "HSE06-D3(BJ)": 1.12}, "dipole_e_Å": 0.17, "other_bonds_since_the_reactants": "Si8–H150 formed"}, {"state": "the saddle", "is": "a saddle", "energy_eV": -0.09, "lengths_Å": {"Si146–Ge12": 2.81, "H147–Ge11": 1.69, "Si146–H147": 1.73}, "angles_deg": {"H147–Si146–Ge12": 81, "Si146–H147–Ge11": 119}, "imaginary_wavenumber_per_cm": 206, "stiff_vibrations_per_cm": [1519, 1725, 2123, 2194, 2221, 2225], "bonded_neighbours_Å": {"Ge11": "H147 1.69, Si27 2.40, Si146 2.94, Ge23 2.42, Ge12 2.52", "Ge12": "Si24 2.40, Si28 2.43, Si146 2.81, Ge11 2.52", "Si146": "H149 1.48, H148 1.50, H147 1.73, Si145 2.35, Ge12 2.81, Ge11 2.94", "H147": "Ge11 1.69, Si146 1.73"}, "loewdin_charges_e": {"Ge11": 0.14, "Ge12": -0.23, "Si146": 0.45, "H147": -0.04, "mean of all atoms": 0.04}, "gap_eV": {"r²SCAN+rVV10": 0.75, "HSE06-D3(BJ)": 1.13}, "dipole_e_Å": 0.06, "other_bonds_since_the_reactants": "Si8–H150 formed"}, {"state": "the path's end", "is": "a minimum", "energy_eV": -1.91, "lengths_Å": {"Si146–Ge12": 2.38, "H147–Ge11": 1.54, "Si146–H147": 4.03}, "stiff_vibrations_per_cm": [1771, 2053, 2179, 2184, 2208, 2217], "bonded_neighbours_Å": {"Ge11": "H147 1.54, Si27 2.38, Ge23 2.43, Ge12 2.49", "Ge12": "Si146 2.38, Si24 2.39, Si28 2.40, Ge11 2.49", "Si146": "H148 1.49, H149 1.49, Si145 2.35, Ge12 2.38", "H147": "Ge11 1.54"}, "loewdin_charges_e": {"Ge11": 0.08, "Ge12": -0.07, "Si146": 0.3, "H147": -0.02, "mean of all atoms": 0.04}, "gap_eV": {"r²SCAN+rVV10": 0.74, "HSE06-D3(BJ)": 1.12}, "dipole_e_Å": 0.07, "other_bonds_since_the_reactants": "Si8–H150 formed"}]}, "structures": {"about": "Positions in Å of the reacting groups and the atoms that hold them, with the vacuum along +z. The slab is periodic in its plane, so two bonded atoms may be printed a cell apart. The minima and saddles are r²SCAN+rVV10's.", "the path's start": "Si8 10.68 3.85 14.87; Ge11 8.70 7.72 14.82; Ge12 11.09 7.68 15.56; Ge23 7.78 5.65 14.01; Si24 11.42 5.86 13.94; Si27 7.84 9.76 13.95; Si28 11.47 9.50 13.95; Si145 11.11 3.74 17.78; Si146 9.71 5.45 18.58; H147 8.96 6.14 17.50; H148 8.76 4.80 19.52; H149 10.55 6.42 19.31; H150 11.63 4.02 16.32; H151 12.43 3.69 18.45; H152 10.51 2.38 17.75", "the saddle": "Si8 10.62 3.87 14.86; Ge11 8.54 7.69 14.94; Ge12 11.02 7.60 15.36; Ge23 7.79 5.62 13.91; Si24 11.41 5.80 13.82; Si27 7.85 9.78 13.98; Si28 11.47 9.53 13.96; Si145 10.98 5.06 17.75; Si146 9.48 6.87 17.60; H147 8.23 7.50 16.59; H148 8.30 6.37 18.37; H149 10.02 8.03 18.33; H150 11.42 4.36 16.41; H151 12.30 5.53 18.25; H152 10.48 3.90 18.53", "the path's end": "Si8 10.59 3.84 14.91; Ge11 8.32 7.73 15.18; Ge12 10.81 7.65 15.18; Ge23 7.79 5.68 13.99; Si24 11.39 5.76 13.83; Si27 7.85 9.72 13.96; Si28 11.45 9.59 13.92; Si145 12.35 4.89 17.28; Si146 11.80 7.18 17.29; H147 7.86 7.73 16.65; H148 10.92 7.48 18.44; H149 13.11 7.87 17.48; H150 11.24 4.04 16.56; H151 13.58 4.59 16.51; H152 12.38 4.22 18.60"}, "run_times": ["relaxations with the learned potential PET-MAD and D3(BJ) (144 atoms): 39 s on 8 vCPUs (AMD EPYC).", "r²SCAN+rVV10 relaxation in our DFT code, with the learned potential PET-MAD choosing the steps, 6 runs (144 to 152 atoms): 79 to 117 s each on 16 vCPUs (AMD EPYC).", "r²SCAN+rVV10 single point in our DFT code, with a search for lower electronic states, 9 runs (144 to 152 atoms): 197 to 374 s each on 16 vCPUs (AMD EPYC, Intel Xeon).", "search for the step's paths with the learned potential PET-MAD and D3(BJ), 2 runs (152 to 166 atoms): 2,076 to 3,355 s each on 16 vCPUs (AMD EPYC, Intel Xeon).", "r²SCAN+rVV10 relaxation of a molecule in our DFT code, with the learned potential PET-MAD choosing the steps (8 atoms): 16 s on 8 vCPUs (AMD EPYC).", "r²SCAN+rVV10 single point of a molecule in our DFT code, with a search for lower electronic states (8 atoms): 25 s on 8 vCPUs (AMD EPYC).", "r²SCAN+rVV10 search for saddles and their ends in our DFT code, with the learned potential PET-MAD choosing the steps (152 atoms): 1,736 s on 16 vCPUs (AMD EPYC).", "rev-vdW-DF2 single point of a molecule in our DFT code, with a search for lower electronic states (8 atoms): 11 s on 8 vCPUs (AMD EPYC).", "RPBE single point of a molecule in our DFT code, with a search for lower electronic states (8 atoms): 6 s on 8 vCPUs (AMD EPYC).", "HSE06-D3(BJ) single point of a molecule in our DFT code, with a search for lower electronic states (8 atoms): 13 s on 8 vCPUs (AMD EPYC).", "rev-vdW-DF2 single point in our DFT code, with a search for lower electronic states (144 atoms): 101 s on 16 vCPUs (AMD EPYC).", "RPBE single point in our DFT code, with a search for lower electronic states (144 atoms): 106 s on 16 vCPUs (AMD EPYC).", "HSE06-D3(BJ) single point in our DFT code, with a search for lower electronic states (144 atoms): 25 s on one H200.", "rev-vdW-DF2 single points on 3 structures in our DFT code, with a search for lower electronic states (152 atoms): 351 s on 16 vCPUs (AMD EPYC).", "RPBE single points on 3 structures in our DFT code, with a search for lower electronic states (152 atoms): 281 s on 16 vCPUs (AMD EPYC).", "HSE06-D3(BJ) single points on 3 structures in our DFT code, with a search for lower electronic states (152 atoms): 68 s on one H200.", "r²SCAN+rVV10 force constants by finite differences in our DFT code, 4 runs (144 to 152 atoms): 667 to 1,943 s each on 16 vCPUs (AMD EPYC).", "r²SCAN+rVV10 force constants by finite differences in our DFT code (8 atoms): 80 s on 8 vCPUs (AMD EPYC)."]}